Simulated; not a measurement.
{"formula": "Mg3As2", "space_group": "R-3c", "property": "refractive index and optical absorption", "method": {"name": "r²SCAN by independent particles, moved to HSE06's gap, without excitons, local fields, phonons or spin–orbit coupling", "program": "dft", "known_error": "In our tests on 54 crystals with direct gaps over 1.2 eV, it missed the refractive index measured below the gap by 3% on average, while Abbe numbers were about a quarter too high, and absorption near the edge was often only half the measured."}, "notes": ["The onsets share the error of HSE06's gap. In our tests on 150 semiconductors to which it gave 1 to 4 eV, HSE06 missed the measured gap by 0.3 eV on average, and was up to about 1 eV too narrow in ionic ones.", "The remaining notes are on the crystal's structure and ground state.", "The gap in r²SCAN is typically 20 to 30% too narrow, by our tests."], "caution": "Some of these results are doubtful; see the notes after them.", "structure": {"cell": {"a": 6.82, "c": 16.783}, "sites": [["Mg", "18e", 0.277, 0, 0.25], ["As", "12c", 0, 0, 0.1326]], "relaxed_in": "r²SCAN", "starting_structure": "a calculated one from the Open Quantum Materials Database"}, "values": {"refractive_index_at_long_wavelengths": 2.88, "electronic_permittivity": 8.32, "refractive_index_at_589_nm": 3.34, "refractive_index_at_589_nm_by_polarisation": {"across c": 3.32, "along c": 3.37}, "birefringence_at_long_wavelengths": 0.019, "birefringence_at_589_nm": 0.052, "abbe_number": null, "onset_of_direct_absorption_at_1_per_μm_eV": 2.03, "onset_above_band_gap_eV": 0.51, "onset_of_direct_absorption_at_10_per_μm_eV": 2.77, "direct_absorption_at_589_nm_per_μm": 1.7, "efficiency_of_an_ideal_solar_cell_0.5_μm_thick_by_direct_absorption_percent": 18.1}, "ground_state": {"method": "r²SCAN", "program": "dft", "energy_above_hull_meV_per_atom": 69, "magnetic_order": "none"}, "notes_on_the_results": {"notes": ["Every transition is moved up by 0.13 eV, which makes the least direct gap 1.52 eV, as in HSE06. That is also its band gap.", "The transition across r²SCAN's least direct gap, at Γ, is forbidden or nearly so: its Kane energy 2|p|²/m is under 0.01 eV. The first transition at that point whose mean Kane energy is 1 eV or more lies 0.32 eV higher.", "Direct absorption that is under 1 per μm, but can still matter in a thick piece, begins at the least direct gap of 1.52 eV.", "Some polarisation reaches 1 per μm at 1.88 eV, and at 2.07 eV all of them do, a spread of 0.19 eV. By axis, it is first reached at 2.07 eV across c and 1.88 eV along c.", "Up to 9 eV, the mean ε₂, smoothed by 0.1 eV, has a peak of 18 at 4.4 eV.", "Light of 589 nm lies above the direct gap, so the index there is the real part of a complex one, which we haven't tested and which can change fast with the wavelength. The mean index rises by 0.3663 from 656 to 486 nm, for an Abbe number of 6.4, which doesn't count, since the crystal absorbs at or near those wavelengths.", "Sunlight (AM1.5G) offers 28.5 mA/cm² above the band gap of 1.52 eV, of which a film 500 nm thick on a mirror, with no reflection at its front, absorbs 16.4. With only the radiative loss of a perfect absorber with that gap, a film's efficiency would be 18.1%.", "The remaining notes are on the crystal's structure and ground state.", "The crystal lies 69 meV per atom above another structure of this formula, a measured one (COD 1011347) in space group Ia-3."]}, "run_times": {"this_property": ["HSE06 single point with band energies (10 atoms, 4×4×4 k-mesh, bands at 2 k-points): 25 s on 16 vCPUs (AMD EPYC).", "r²SCAN single point with independent-particle optics (10 atoms, 4×4×4 k-mesh, 103 bands, k·p interpolation between the k-points): 42 s on 4 vCPUs (AMD EPYC).", "r²SCAN single point with independent-particle optics (10 atoms, 4×4×4 k-mesh, 1 k-point for the optics, 15 empty bands): 9 s on 4 vCPUs (AMD EPYC).", "Together these used 10 vCPU-minutes."]}}